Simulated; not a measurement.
{"material": "amorphous C₆₀H₄₀ at 2.618 g/cm³", "family": "covalent amorphous films", "design": {"base": "C", "second": "H", "second_percent": 40, "third": null, "third_percent": 0, "fourth": null, "fourth_percent": 0, "packing": 104}, "nominal_atomic_percent": {"C": 60.0, "H": 40.0}, "method": "One cell of this glass, which learned potentials quenched from the melt and DFT then relaxed. One cell's values scatter about the glass's. Springs hindered gas molecules from forming while it was hot, and where there is Si they also hinder any O from bonding to C or H. The density is an input. So fast a quench leaves far more dangling bonds than a real film has, and the composition may really crystallise or unmix. VASP then calculated the cells in r²SCAN+rVV10 at one k-point, without spin. A cell counts as relaxed if no force is over 0.15 eV/Å. A learned potential proposes how the ions follow a strain or a field, and directions in which it slides are pinned. That can leave one cell's modulus a fifth too high. The moduli are Voigt's averages, an upper bound. Neighbours are counted within 0.4 Å of the sum of their covalent radii but not across four-membered rings, and their means are over the atoms other than hydrogen. The mean bond length averages each kind of bond's median, and leaves out bonds to hydrogen. The formation energy is from the elements' crystals and molecules, whose runs had their own cutoff and k-meshes, with no correction. The electrons' responses are plain r²SCAN's. The spectrum is of independent electrons on a finer mesh, with the empty bands raised by HSE06's shift. The index is at 633 nm, from ε∞ in a finite field, with that spectrum's dispersion. A defect's absorption can pull a cell's index below √ε∞.", "check_against_measurements": {"summary": "Against measurements on deposited films, at their measured densities, this method's mean error, and its root-mean-square error in a change, were: Young's modulus 15% high and 31% (9 cases, and 4 with no value); index 31% high and 76% (10 cases, and 7 with no value); dielectric constant κ 4% low and 23% (13 cases, and 1 with no value). Over amorphous materials of all sorts, they were 1% high and 2% for 50 bond lengths, and 1% high and 13% for 53 coordination numbers. The index did no better than predicting no change. No formation energy or thermal conductivity was compared.", "properties": {"Young's modulus": {"bar": "missed, with an error in a change of 31%, against a bar of 22% and 143% for predicting no change", "least_change_taken_as_resolved": "37%"}, "dielectric constant κ": {"bar": "missed, with an error in a change of 23%, against a bar of 15% and 40% for predicting no change", "least_change_taken_as_resolved": "27%"}, "mean bond length": {"bar": "missed, with an error in a change of 2.7% among films, against a bar of 2% and 22% for predicting no change", "least_change_taken_as_resolved": "4%"}, "mean coordination number": {"bar": "missed, with an error in a change of 13% (15% among films), against a bar of 10% and 69% for predicting no change", "least_change_taken_as_resolved": "17%"}}, "failed": {"refractive index": "an error in a change of 76%, against a bar of 3.5% and 18% for predicting no change"}}, "atoms_in_the_cell": {"C": 84, "H": 56}, "density_g_per_cm3": 2.618, "youngs_modulus_gpa": 452.93, "mean_coordination": 3.786, "mean_bond_length_angstrom": 1.491, "formation_energy_ev_per_atom": 0.333, "pressure_gpa": 38.892, "bulk_modulus_gpa": 311.908, "shear_modulus_gpa": 180.023, "failures": [], "structure_from_the_learned_potential": {"cubic_cell_side_angstrom": 8.775, "positions_angstrom": {"C": [[3.414, 6.989, 4.839], [1.856, 4.513, 6.94], [0.425, 1.421, 5.991], [0.634, 1.049, 1.274], [7.724, 6.068, 4.319], [4.208, 7.228, 3.663], [1.186, 3.302, 0.532], [3.747, 7.622, 6.15], [3.224, 2.586, 6.182], [7.517, 5.921, 2.89], [0.446, 5.776, 8.467], [6.668, 7.081, 2.439], [3.479, 3.846, 1.356], [2.403, 8.335, 2.068], [4.936, 8.478, 3.305], [1.066, 0.296, 5.584], [6.484, 3.498, 4.546], [4.865, 0.992, 3.969], [6.265, 4.198, 7.217], [3.811, 6.834, 0.297], [0.967, 8.338, 4.427], [0.043, 6.239, 2.205], [5.538, 2.672, 5.397], [1.719, 1.883, 0.673], [7.081, 7.146, 0.035], [1.912, 3.229, 6.184], [7.887, 2.991, 4.265], [7.068, 0.884, 4.958], [8.351, 6.929, 8.057], [8.72, 8.664, 3.351], [8.167, 1.106, 0.4], [0.174, 4.018, 1.352], [1.484, 3.389, 4.699], [4.837, 4.962, 3.797], [7.913, 2.364, 2.898], [3.433, 5.487, 5.385], [7.649, 7.06, 6.77], [5.849, 4.02, 3.318], [2.716, 6.802, 6.946], [7.718, 3.493, 1.919], [6.421, 7.678, 7.431], [3.673, 8.297, 8.768], [2.367, 4.284, 0.518], [4.147, 2.607, 0.798], [3.49, 0.205, 1.291], [5.569, 2.29, 1.084], [3.59, 1.712, 4.068], [4.055, 2.942, 5.039], [3.703, 4.342, 4.513], [0.167, 3.957, 4.551], [0.246, 3.183, 8.03], [2.453, 4.151, 3.752], [7.719, 2.38, 8.516], [0.254, 1.345, 2.704], [0.454, 4.604, 7.505], [2.903, 4.653, 8.001], [5.851, 2.847, 6.858], [7.383, 7.854, 1.364], [6.746, 1.838, 7.516], [1.026, 2.266, 7.044], [1.822, 1.416, 8.009], [8.023, 1.919, 5.339], [1.812, 7.13, 4.415], [1.176, 6.057, 5.169], [0.001, 7.727, 2.035], [1.115, 8.394, 1.334], [0.078, 5.299, 4.761], [6.877, 4.633, 2.457], [4.849, 8.769, 1.838], [7.344, 8.762, 3.981], [2.902, 3.41, 2.627], [7.08, 0.46, 1.127], [3.494, 6.025, 7.919], [6.322, 8.022, 3.432], [5.658, 1.194, 5.199], [0.156, 5.348, 1.056], [4.422, 6.09, 2.99], [3.138, 1.623, 1.35], [5.842, 0.973, 1.367], [2.152, 5.652, 6.096], [3.118, 2.121, 2.752], [5.28, 7.35, 6.4], [6.773, 3.098, 0.678], [6.382, 4.323, 8.683]], "H": [[0.836, 5.89, 2.834], [6.494, 8.729, 7.456], [0.159, 7.826, 8.144], [3.114, 1.518, 6.173], [5.183, 7.884, 1.355], [4.218, 5.43, 6.1], [1.904, 7.382, 7.351], [1.453, 2.372, 4.368], [4.953, 2.654, 7.389], [1.438, 6.199, 8.496], [5.548, 4.903, 6.837], [6.066, 1.263, 8.116], [6.579, 6.25, 0.294], [4.469, 5.88, 7.497], [1.308, 7.969, 0.367], [6.642, 4.365, 5.151], [1.16, 1.702, 3.158], [1.41, 0.426, 7.934], [4.176, 4.65, 1.453], [3.749, 4.038, 7.775], [7.229, 1.109, 6.91], [5.746, 7.812, 5.535], [2.637, 7.312, 2.256], [2.329, 0.054, 3.025], [3.175, 6.567, 1.118], [4.038, 2.594, 8.503], [2.045, 5.169, 1.047], [2.851, 1.317, 7.759], [4.834, 6.596, 0.544], [4.546, 8.7, 8.259], [7.192, 4.99, 0.096], [5.399, 3.218, 2.724], [5.438, 1.611, 3.284], [4.533, 6.021, 1.948], [5.458, 6.324, 6.147], [5.806, 6.648, 2.011], [2.849, 8.426, 8.128], [8.396, 0.462, 8.326], [5.458, 4.75, 0.279], [5.213, 0.733, 6.076], [1.834, 8.72, 6.229], [5.368, 5.46, 4.605], [3.642, 2.789, 7.127], [7.004, 1.792, 2.883], [2.871, 1.097, 4.596], [8.609, 4.836, 6.668], [6.8, 5.927, 4.847], [7.372, 6.109, 6.383], [7.197, 4.43, 6.744], [1.877, 6.781, 3.407], [8.16, 7.659, 6.041], [7.967, 7.078, 4.534], [3.56, 8.684, 6.182], [2.056, 5.101, 3.446], [7.65, 2.549, 6.122], [6.297, 4.975, 1.631]]}}, "structure_relaxed_by_dft": {"cubic_cell_side_angstrom": 8.775, "positions_angstrom": {"C": [[3.426, 6.981, 4.836], [1.852, 4.525, 6.941], [0.414, 1.393, 6.019], [0.638, 1.043, 1.284], [7.677, 6.087, 4.323], [4.228, 7.218, 3.661], [1.172, 3.301, 0.533], [3.762, 7.627, 6.153], [3.201, 2.564, 6.192], [7.495, 5.939, 2.891], [0.469, 5.783, 8.472], [6.675, 7.097, 2.392], [3.462, 3.848, 1.363], [2.41, 8.326, 2.053], [4.914, 8.475, 3.292], [1.06, 0.267, 5.63], [6.478, 3.49, 4.548], [4.838, 0.984, 3.98], [6.267, 4.192, 7.214], [3.846, 6.839, 0.28], [0.969, 8.299, 4.459], [0.024, 6.234, 2.226], [5.527, 2.661, 5.403], [1.713, 1.883, 0.682], [7.133, 7.175, 8.773], [1.896, 3.225, 6.185], [7.891, 2.996, 4.273], [7.061, 0.883, 4.972], [8.393, 6.937, 8.02], [8.721, 8.659, 3.362], [8.16, 1.112, 0.42], [0.178, 4.029, 1.383], [1.473, 3.401, 4.706], [4.812, 4.931, 3.812], [7.923, 2.367, 2.913], [3.415, 5.498, 5.382], [7.657, 7.042, 6.746], [5.84, 4.011, 3.319], [2.731, 6.809, 6.959], [7.723, 3.508, 1.942], [6.448, 7.683, 7.397], [3.694, 8.305, 8.752], [2.367, 4.282, 0.51], [4.134, 2.615, 0.803], [3.481, 0.212, 1.274], [5.567, 2.292, 1.087], [3.559, 1.702, 4.085], [4.034, 2.927, 5.054], [3.686, 4.325, 4.526], [0.154, 3.994, 4.557], [0.239, 3.182, 8.038], [2.447, 4.14, 3.769], [7.71, 2.388, 8.526], [0.265, 1.332, 2.724], [0.456, 4.604, 7.518], [2.911, 4.649, 7.995], [5.838, 2.844, 6.861], [7.396, 7.848, 1.335], [6.731, 1.839, 7.533], [1.022, 2.265, 7.056], [1.816, 1.417, 8.019], [8.02, 1.928, 5.352], [1.873, 7.123, 4.371], [1.17, 6.11, 5.15], [0.001, 7.723, 2.041], [1.116, 8.389, 1.336], [0.05, 5.326, 4.759], [6.864, 4.643, 2.464], [4.826, 0.008, 1.838], [7.352, 8.771, 3.985], [2.89, 3.401, 2.635], [7.075, 0.468, 1.175], [3.524, 6.013, 7.913], [6.34, 8.087, 3.359], [5.643, 1.187, 5.207], [0.134, 5.36, 1.057], [4.417, 6.072, 2.998], [3.134, 1.633, 1.344], [5.828, 0.985, 1.383], [2.136, 5.685, 6.112], [3.102, 2.115, 2.761], [5.291, 7.346, 6.389], [6.768, 3.111, 0.676], [6.365, 4.329, 8.682]], "H": [[0.818, 5.903, 2.865], [6.565, 8.728, 7.361], [0.216, 7.833, 8.052], [3.084, 1.495, 6.186], [5.153, 7.897, 1.364], [4.184, 5.411, 6.11], [1.939, 7.399, 7.388], [1.424, 2.39, 4.37], [4.93, 2.665, 7.376], [1.465, 6.191, 8.485], [5.584, 4.917, 6.804], [6.069, 1.237, 8.125], [6.643, 6.263, 0.229], [4.494, 5.861, 7.492], [1.301, 7.954, 0.37], [6.643, 4.358, 5.153], [1.176, 1.67, 3.18], [1.403, 0.425, 7.941], [4.147, 4.664, 1.487], [3.748, 4.022, 7.769], [7.242, 1.138, 6.918], [5.746, 7.792, 5.509], [2.666, 7.307, 2.213], [2.356, 0.017, 3.026], [3.206, 6.563, 1.098], [4.035, 2.61, 8.51], [2.051, 5.174, 1.031], [2.848, 1.324, 7.771], [4.867, 6.604, 0.535], [4.572, 8.722, 8.26], [7.193, 4.983, 0.11], [5.405, 3.204, 2.722], [5.398, 1.61, 3.295], [4.636, 6.006, 1.976], [5.447, 6.311, 6.149], [5.822, 6.681, 1.95], [2.879, 8.435, 8.102], [8.36, 0.456, 8.347], [5.434, 4.756, 0.263], [5.214, 0.723, 6.09], [1.84, 8.71, 6.275], [5.352, 5.415, 4.62], [3.614, 2.763, 7.139], [7.018, 1.788, 2.911], [2.827, 1.094, 4.612], [8.61, 4.849, 6.685], [6.745, 5.946, 4.834], [7.386, 6.074, 6.393], [7.217, 4.379, 6.756], [1.923, 6.812, 3.359], [8.144, 7.64, 6.003], [7.922, 7.094, 4.541], [3.576, 8.691, 6.167], [2.061, 5.092, 3.452], [7.643, 2.557, 6.124], [6.298, 4.992, 1.631]]}}, "run_times": ["melt and quenches on learned NEPs in LAMMPS, and an anneal on PET-MAD-S 1.6, 6 runs (140 atoms): 12,136 to 15,176 s each on 4 vCPUs (AMD EPYC).", "r²SCAN+rVV10 relaxation in VASP, 6 runs (140 atoms): 309 to 4,183 s each on 16 vCPUs (AMD EPYC, Intel Xeon).", "r²SCAN response to a field in VASP, with no result, 3 runs: 137 to 288 s each on 16 vCPUs (AMD EPYC, Intel Xeon).", "r²SCAN+rVV10 elastic constants in VASP, 6 runs (140 atoms): 730 to 2,597 s each on 16 vCPUs (AMD EPYC, Intel Xeon).", "HSE06 levels in VASP, 4 runs (140 atoms): 190 to 527 s each on 16 vCPUs (AMD EPYC, Intel Xeon).", "r²SCAN optical spectrum in VASP, 4 runs (140 atoms): 369 to 1,214 s each on 16 vCPUs (AMD EPYC).", "r²SCAN response to a field in VASP (140 atoms): 1,086 s on 16 vCPUs (AMD EPYC).", "r²SCAN+rVV10 force constants in VASP (140 atoms): 449 s on 16 vCPUs (Intel Xeon)."]}